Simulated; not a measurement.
{"formula": "Ho5YN6", "space_group": "C2/m", "property": "band gap", "method": {"name": "HSE06, without phonons or spin–orbit coupling", "program": "our DFT code", "known_error": "In our tests on six semiconductors with 4f electrons in the core, HSE06's gap was narrower than the measured one, mostly an edge of absorption, by 0.35 eV on average and by up to 0.6."}, "notes": ["Real 4f levels can lie within the gap, and absorb light below it.", "Coordinates of k are in the reciprocal axes of the conventional cell.", "The remaining notes are on the crystal's structure and ground state.", "Ho is calculated as trivalent, with its 4f electrons held in the core, so their moment and levels are left out. Its PAW file is pslibrary's, regenerated with an added f projector that was set by agreement with VASP."], "values": {"band_gap_eV": 0.93, "gap_type": "indirect", "valence_top_at": "Γ", "conduction_bottom_at": "zone-boundary point k = (0.5, 0.5, −0.5)", "least_direct_gap_eV": 1.39, "least_direct_gap_at": "zone-boundary point k = (0.5, 0.5, −0.5)"}, "structure": {"cell": {"a": 5.951, "b": 10.308, "c": 5.951, "beta": 109.47}, "sites": [["Ho", "2a", 0, 0, 0], ["Ho", "4g", 0, 0.3331, 0], ["Ho", "4h", 0, 0.1666, 0.5], ["Y", "2d", 0, 0.5, 0.5], ["N", "4i", 0.249, 0, 0.7508], ["N", "8j", 0.2492, 0.1673, 0.2494]], "relaxed_in": "r²SCAN", "starting_structure": "a calculated one from the Alexandria database"}, "ground_state": {"method": "r²SCAN", "program": "our DFT code", "energy_above_hull_meV_per_atom": 2, "band_gap_eV": 0.44, "magnetic_order_without_4f_moments": "none"}, "run_times": {"this_property": ["Our DFT code, HSE06 single point with band energies (12 atoms, 100 k-points, bands at 5 k-points): 3.8 min on 16 vCPUs (Intel Xeon)."]}}